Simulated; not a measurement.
{"step": "acac* → CH3C(O)CHC(CH2)O* + H*", "abbreviations": {"acac": "acetylacetonate, C5H7O2"}, "face": "MnP-type RhSi(011)", "about": "Part of a network of reactions for the thermal atomic layer deposition of RhSi on itself. The slab was cut from the crystal at rev-vdW-DF2's lattice (a = 5.570, b = 3.107, c = 6.393 Å), and is 7.0 Å thick, with its lowest 50% of atoms held and Si outermost. In rev-vdW-DF2 it had the lowest surface energy of 38 endings of 9 low-index faces that aren't polar, each in its smallest cell, at chemical potentials midway between those of the film's equilibria with its two neighbouring solids. In rev-vdW-DF2's tests of this slab with Cl, CO and an adatom, a finer k-mesh than the energies' moved an energy of adsorption by up to 0.02 eV (1.2%), and more held layers by 0.05 eV (3.8%), where the percentages are of those energies' mean size. The film is taken to be this form of the crystal, though it may grow in another, or be amorphous.", "method": "Plane-wave PAW DFT in our DFT code. rev-vdW-DF2 made the structures and vibrations, from starts that learned potentials proposed, and r²SCAN+rVV10, optB88-vdW and RPBE are single points on those structures. optB88-vdW is close kin to rev-vdW-DF2, so their agreement shows little, and RPBE has no dispersion, so it binds large fragments too weakly. A star marks what is adsorbed. Each fragment is alone in its cell on a clean face, where a film that grows is crowded and rough. Energies are electronic, with no zero-point energy unless they say so. The slab is Rh48Si48, with its lowest 48 atoms held, in a cell of 1.58 nm² by 25 Å, with a dipole correction. Its k-mesh is 2×2 shifted for structures and 2×2 shifted for energies, which are extrapolated from a Gaussian smearing of 0.2 eV. Each energy had a search for lower electronic states. rev-vdW-DF2's also tested for a magnet, and the other methods have spin only where it found one. Wavenumbers are with the slab held still, so by the reduced mass the stretch of a bond to one of its atoms is too low, by up to about half where that atom is much the lighter. Reactants and products are each at their lowest found, and apart, from runs that aren't among those timed here. Atoms count as bonded within 1.22 times the sum of their covalent radii plus 0.1 Å, and hollows of different stacking aren't told apart.", "search": "The learned potential PET-MAD began 18 scans and 40 guesses with the bonds half made, and refined the lowest, which it also tried at 24 other places. Another learned potential climbed from 32 copies of the lowest tops. DFT tried 3 of the lowest paths, and a lower one may exist. Moves between sites and conformers are taken to be faster than the step. One calculator jumped between all these structures, which is the likely cause of any warning on its trajectory's energy.", "known_errors": ["Against 15 barriers of small molecules on Ru, Rh, Ir and NiAl, derived from measurements (three are those of functionals that match molecular beams, one of them RPBE), the mean absolute error was 0.41 eV (46% of the mean size) in rev-vdW-DF2, 0.50 (55%) in r²SCAN+rVV10, 0.35 (39%) in optB88-vdW and 0.16 (18%) in RPBE. On average rev-vdW-DF2 put the 7 from the gas 0.56 eV (77%) too low, the 5 splittings on the surface 0.29 eV (31%) too low and the 3 recombinations 0.28 eV (22%) too high. In rev-vdW-DF2, 29 differences between them of over 0.2 eV (0.87 on average) were 58% off, and 86% had the right sign. So rev-vdW-DF2 missed our pass mark (0.2 eV and 25%, with differences under 50% off and 85% right in sign). RPBE met it. Trends between faces are barely tested. No measured case had a halogen, a precursor or a large ligand, or was on Mo or a silicide.", "A random 162 steps were searched again on PET-MAD alone, about three times as hard and from another seed. In rev-vdW-DF2 its top was over 0.1 eV lower (about 14% of a typical barrier) in 24, and that much higher in 11. Only 10 of the lower ones were converged saddles that lead to the products, and those were at most 0.5 eV lower.", "As a test of the program alone, VASP made r²SCAN+rVV10 single points on the same structures for 1099 steps of smaller fragments without spin. Its barriers differed from our DFT code's by a mean 0.004 eV (0.6% of their mean size), and by at most 0.03."], "outcome": "The top is a saddle that was converged on DFT's forces, with a negative curvature along its mode. DFT relaxations from its two sides gave the structures before and after it. Those could stop at 0.05 eV/Å, so either may be a shelf and no true minimum.", "top_above_the_reactants_eV": {"rev-vdW-DF2": 0.57, "r²SCAN+rVV10": 0.61, "optB88-vdW": 0.51, "RPBE": 0.51, "range": "0.10 eV, 18% of their mean size (0.10 eV without RPBE)"}, "reaction_energy_eV": {"rev-vdW-DF2": -0.22, "r²SCAN+rVV10": -0.25, "optB88-vdW": -0.34, "RPBE": -0.31, "range": "0.12 eV, 43% of their mean size (0.12 eV without RPBE)", "signs": "agree"}, "rates": {"about": "By transition-state theory, at kT/h over the highest in free energy of the top and the two sides, with no tunnelling, diffusion or count of equivalent paths. Where two fragments meet, a constant is per site, and is to be multiplied by both coverages. The adsorbate's atoms vibrate harmonically on a rigid slab, with imaginary modes and those under 50 cm⁻¹ raised to that, which understates the entropy of what is loosely bound.", "°C": [200, 300, 400], "forward": {"rev-vdW-DF2_zero_point_change_to_the_top_eV": -0.18, "rev-vdW-DF2_prefactor_over_the_top_at_300_°C_per_s": "2.2e+13", "log10_rate_constant_per_s": {"rev-vdW-DF2": [9.2, 10.0, 10.5], "r²SCAN+rVV10": [8.7, 9.6, 10.2], "optB88-vdW": [9.7, 10.4, 10.9], "RPBE": [9.7, 10.4, 10.9], "range": [1.0, 0.8, 0.7], "range_without_RPBE": [1.0, 0.8, 0.7]}}, "backward": {"rev-vdW-DF2_zero_point_change_to_the_top_eV": -0.08, "rev-vdW-DF2_prefactor_over_the_top_at_300_°C_per_s": "1.1e+13", "log10_rate_constant_per_s": {"rev-vdW-DF2": [5.4, 6.8, 7.8], "r²SCAN+rVV10": [4.6, 6.1, 7.2], "optB88-vdW": [4.7, 6.2, 7.2], "RPBE": [5.0, 6.4, 7.5], "range": [0.8, 0.7, 0.6], "range_without_RPBE": [0.8, 0.7, 0.6]}}}, "in_rev-vdW-DF2": {"apart": {"acac*": "O to 1 Si (×2); C to 1 Rh (×2)", "CH3C(O)CHC(CH2)O*": "C to 1 Si; O to 1 Si (×2)", "H*": "H to 1 Si"}, "along_the_path": {"before": {"eV_against_the_top_on_the_structures_mesh": -0.51, "parting_C10–H12_Å": 1.11, "bonded": "O to 1 Si (×2)"}, "top": {"eV_against_the_top_on_the_structures_mesh": 0.0, "parting_C10–H12_Å": 1.71, "bonded": "O to 1 Si (×2); H to 1 Rh"}, "after": {"eV_against_the_top_on_the_structures_mesh": -0.18, "parting_C10–H12_Å": 2.56, "bonded": "O to 1 Si (×2); H to 2 Rh"}}, "at_the_top": {"bonds_to_the_slab_Å": {"O6–Si(s)": [1.73], "H12–Rh(s)": [1.71], "O14–Si(s)": [1.72]}, "own_bonds_Å": {"C1–C5": 1.49, "C5–O6": 1.36, "C5–C7": 1.39, "C7–C9": 1.46, "C9–C10": 1.38, "C9–O14": 1.37}, "bader_charge_e": -1.39, "bader_charges_e": {"C1": 0.02, "C5": 0.57, "O6": -1.33, "C7": -0.07, "C9": 0.55, "C10": -0.06, "O14": -1.34}, "work_function_eV": {"clean": 4.84, "with_it": 4.54}, "d_band_centre_of_the_bonded_atoms_when_clean_eV": -2.06, "largest_move_of_a_slab_atom_Å": 0.24, "wavenumbers_cm-1": "382i 71 113 124 132 157 196 256 321 336 397 422 440 483 527 582 604 661 725 798 834 836 943 977 992 994 1113 1136 1222 1304 1348 1368 1406 1423 1497 1531 2899 2995 2998 3055 3073 3167", "structure_Å": "C1 0.00 0.00 3.31; H2 0.07 -0.90 3.94; H3 0.06 0.90 3.94; H4 -0.99 0.03 2.82; C5 1.09 0.07 2.30; O6 1.34 1.34 1.89; C7 1.86 -0.98 1.83; H8 2.82 -0.69 1.39; C9 1.73 -2.41 2.08; C10 0.58 -3.09 2.39; H11 -0.32 -2.57 2.71; H12 -0.03 -3.34 0.81; H13 0.65 -4.15 2.64; O14 2.84 -3.15 1.79; Si(s) 1.16 1.76 0.22; Rh(s) -0.75 -3.05 -0.71; Si(s) 3.28 -3.73 0.23"}}, "run_times": ["a search for a fragment's poses with the learned potential PET-MAD (110 atoms): 763 s on 16 vCPUs (AMD EPYC).", "a search for a step's saddles with the learned potential PET-MAD (110 atoms): 1,032 s on 16 vCPUs (AMD EPYC).", "rev-vdW-DF2 search for a saddle and its ends in our DFT code, with the learned potential PET-MAD choosing the steps (110 atoms): 1,034 s on 16 vCPUs (AMD EPYC).", "rev-vdW-DF2 relaxation of a slab in our DFT code (96 atoms): 34 s on 16 vCPUs (AMD EPYC).", "rev-vdW-DF2 single point on a slab in our DFT code, with a search for lower electronic states, 3 runs (96 to 110 atoms): 30 to 276 s each on 16 vCPUs (AMD EPYC).", "r²SCAN+rVV10 single point on a slab in our DFT code, with a search for lower electronic states, 2 runs (96 to 110 atoms): 138 to 212 s each on 16 vCPUs (AMD EPYC, Intel Xeon).", "optB88-vdW single point on a slab in our DFT code, with a search for lower electronic states, 2 runs (96 to 110 atoms): 26 to 40 s each on 16 vCPUs (AMD EPYC).", "RPBE single point on a slab in our DFT code, with a search for lower electronic states, 2 runs (96 to 110 atoms): 19 to 33 s each on 16 vCPUs (AMD EPYC).", "searches for saddles and their ends with a learned potential, and not DFT (110 atoms): 28 s on one shared H100.", "rev-vdW-DF2 force constants of an adsorbate by finite differences in our DFT code, 3 runs (110 atoms): 455 to 700 s each on 16 vCPUs (AMD EPYC)."]}